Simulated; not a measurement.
{"formula": "YAuSn", "space_group": "P6_3mc", "property": "band gap", "method": {"name": "HSE06, without phonons or spin–orbit coupling, but for the values that name the coupling", "program": "dft", "known_error": "In our tests HSE06 closed several narrow gaps, of up to 0.3 eV, and an optical one of 0.75 eV. A zero can also be false where the real crystal has a lower symmetry."}, "notes": ["The remaining notes are on the crystal's structure and ground state.", "A real form can lie above another if it is made at high pressure or temperature. DFT can also misrank two forms, as r²SCAN puts rutile above anatase, and hcp Co above bcc."], "structure": {"cell": {"a": 4.669, "c": 7.481}, "sites": [["Y", "2a", 0, 0, 0], ["Au", "2b", "1/3", "2/3", 0.1711], ["Sn", "2b", "1/3", "2/3", 0.775]], "relaxed_in": "r²SCAN", "starting_structure": "a measured one from the Crystallography Open Database"}, "values": {"band_gap_eV": 0.0, "band_gap_with_spin_orbit_eV": 0.0}, "ground_state": {"method": "r²SCAN", "program": "dft", "energy_above_hull_meV_per_atom": 51, "band_gap_eV": 0.0, "band_gap_with_spin_orbit_eV": 0.0, "magnetic_order": "none"}, "notes_on_the_results": {"notes": ["When HSE06 is made self-consistent with spin–orbit coupling, any gap is still under 0.05 eV.", "The remaining notes are on the crystal's structure and ground state.", "The crystal lies 51 meV per atom above another structure of this formula, one built by analogy with a form of HoAuSn, in space group F-43m."]}, "run_times": {"this_property": ["HSE06 single point with band energies (6 atoms, 144 k-points, bands at 1 k-point): 34 s on 16 vCPUs (Intel Xeon).", "HSE06+SOC single point with band energies (6 atoms, 144 k-points, bands at 1 k-point): 2.5 min on 16 vCPUs (AMD EPYC).", "Together these used 50 vCPU-minutes."]}}